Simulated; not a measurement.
{"formula": "K3Ca2SbO6", "space_group": "C2/m", "property": "Bader charges", "method": {"name": "r²SCAN, with Bader's analysis of the density", "program": "our DFT code", "known_error": "In our tests on over 100 crystals, our DFT code's and VASP's mean charges of an element differed by 0.01 e in the median, and by about 0.3 e at most, in perchlorates, where our DFT code's match a calculation with all the electrons."}, "notes": ["A Bader charge is not an oxidation state: in a salt it's usually smaller, and in an alloy it also counts how the atoms share the space.", "Our own script averages the atoms' charges, and gives any maximum of the density on a bond between two like atoms of a non-metal or metalloid to those atoms.", "The values leave out spin–orbit coupling.", "The remaining notes are on the crystal's structure and ground state.", "The gap in r²SCAN is typically 20 to 30% too narrow, by our tests."], "structure": {"cell": {"a": 5.857, "b": 10.13, "c": 6.421, "beta": 107.82}, "sites": [["K", "2a", 0, 0, 0], ["K", "4g", 0, 0.3291, 0], ["Ca", "4h", 0, 0.1664, 0.5], ["Sb", "2d", 0, 0.5, 0.5], ["O", "4i", 0.2728, 0, 0.6854], ["O", "8j", 0.207, 0.3548, 0.6846]], "relaxed_in": "r²SCAN", "starting_structure": "a calculated one from the Alexandria database"}, "values": {"mean_charges_e": {"K": 0.81, "Ca": 1.56, "Sb": 2.92, "O": -1.41}, "mean_basin_volumes_Å3": {"K": 18.2, "Ca": 11.9, "Sb": 9.6, "O": 15.6}}, "ground_state": {"method": "r²SCAN", "program": "our DFT code", "energy_above_hull_meV_per_atom": 0, "magnetic_order": "none"}, "run_times": {"this_property": ["Our DFT code, r²SCAN single point with Bader charges (12 atoms, 245 k-points): 43 s on 4 vCPUs (Intel Xeon)."]}}